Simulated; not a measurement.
{"formula": "Ti4CuGaN2", "space_group": "P-6m2", "property": "plasma frequency and Fermi velocity", "method": {"name": "r²SCAN", "program": "The DFT code and BoltzTraP2 26.3.1", "known_error": "In our tests on 28 metals, its plasma frequencies missed the measured ones by 13% in the median and were mostly too high, most of all in the magnets Fe and FeSn, at 1.7 and 2.6 times the measured."}, "notes": ["BoltzTraP2 interpolated the bands from 156 irreducible k-points. The sums over the Fermi surface are at 300 K, without spin–orbit coupling. The plasma frequency is Drude's, unscreened. All electrons are taken to have one mean free path λ, which isn't calculated. Correlations that make electrons heavier are left out."], "values": {"plasma_frequency_eV": 3.22, "rms_fermi_velocity_1e5_m_per_s": 2.93, "resistivity_times_mean_free_path_1e-16_ohm_m2": 15.3, "lowest_plasma_frequency_eV": 2.52, "highest_plasma_frequency_eV": 3.51, "resistivity_times_mean_free_path_along_best_axis_1e-16_ohm_m2": 13.6, "resistivity_times_mean_free_path_along_worst_axis_1e-16_ohm_m2": 20.2}, "structure": {"cell": {"a": 2.983, "c": 13.124}, "sites": [["Ti", "2g", 0, 0, 0.335], ["Ti", "2h", "1/3", "2/3", 0.1588], ["Cu", "1a", 0, 0, 0], ["Ga", "1d", "1/3", "2/3", 0.5], ["N", "2i", "2/3", "1/3", 0.2468]], "relaxed_in": "r²SCAN", "starting_structure": "a calculated one from the Open Quantum Materials Database"}, "ground_state": {"method": "r²SCAN", "program": "dft", "energy_above_hull_meV_per_atom": 73, "magnetic_order": "none"}, "notes_on_the_results": {"notes": ["The plasma frequency is 3.51 eV in the ab plane and 2.52 along c, with a root mean square of 3.22. On their own k-mesh, these sums have 0.58 states per eV and atom at the Fermi level.", "The resistivity times λ is 13.6 × 10⁻¹⁶ Ω m² in the ab plane and 20.2 along c, with a harmonic mean of 15.3."]}, "run_times": {"this_property": ["r²SCAN single point with band energies, 2 runs (8 atoms, 507 k-points): 10 s (bands at 90 k-points) and 13 s (bands at 156 k-points) on 4 vCPUs (AMD EPYC).", "r²SCAN single point with band energies (8 atoms, 507 k-points, bands at 320 k-points): 10 s on 16 vCPUs (AMD EPYC).", "BoltzTraP2, band interpolation and Boltzmann transport, 2 runs (8 atoms, 5 bands): 3 s (90 irreducible k-points) and 3 s (156 irreducible k-points) on 4 vCPUs (Intel Xeon).", "Together these used 4.6 vCPU-minutes."]}}